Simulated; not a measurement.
{"formula": "K2Zn3RhF12", "space_group": "C2/m", "property": "band gap", "method": {"name": "HSE06, without phonons or spin–orbit coupling", "program": "dft", "known_error": "In our one test on a magnet of a 4d or 5d metal HSE06's gap was about 2 eV wider than the measured one, and in 44 magnetic insulators of 3d metals it missed by 0.7 eV on average."}, "notes": ["The least direct gap is taken within one spin.", "An atomic sphere holds only a third to three quarters of a 4d or 5d ion's spin.", "Coordinates of k are in the reciprocal axes of the conventional cell.", "The remaining notes are on the crystal's structure and ground state.", "Without a U, r²SCAN can turn an insulating oxide or halide with moments into a metal.", "r²SCAN can give a metal moments that are too large, or that the real one lacks, and can choose the wrong order."], "caution": "The crystal's structure or ground state is in some doubt; see the notes after the results.", "values": {"band_gap_eV": 1.45, "gap_type": "indirect, but nearly direct", "valence_top_at": "Γ", "conduction_bottom_at": "zone-boundary point k = (1, 0, 0)", "least_direct_gap_eV": 1.46, "least_direct_gap_at": "zone-boundary point k = (0, 0, 0.5)", "sizes_of_the_largest_moments_within_atomic_spheres_μB": {"Rh": 0.62}}, "structure": {"cell": {"a": 12.465, "b": 7.306, "c": 7.561, "beta": 124.22}, "sites": [["K", "4i", 0.3604, 0, 0.7138], ["Zn", "2a", 0, 0, 0], ["Zn", "4e", 0.25, 0.25, 0], ["Rh", "2c", 0, 0, 0.5], ["F", "4i", 0.0738, 0, 0.3304], ["F", "4i", 0.3227, 0, 0.0546], ["F", "8j", 0.1242, 0.1856, 0.667], ["F", "8j", 0.1259, 0.1966, 0.0727]], "relaxed_in": "r²SCAN", "starting_structure": "a calculated one from the Alexandria database"}, "ground_state": {"method": "r²SCAN", "program": "dft", "energy_above_hull_meV_per_atom": 71, "band_gap_eV": 0.0, "magnetic_order": "ferromagnetic", "kind_of_order_is_decided_in_this_method": false}, "notes_on_the_results": {"notes": ["Both edges belong to the minority spin.", "The structure was relaxed as a metal's, since r²SCAN leaves it no gap.", "The remaining notes are on the crystal's structure and ground state.", "The crystal's relaxation moved far from the starting structure.", "The crystal's relaxation began in space group R-3m with 18 atoms in the primitive cell, and didn't keep that symmetry.", "The magnetic order is undecided, since the lowest states are too close to rank with confidence. The spins lie 7.2 Å or more apart and hardly couple, so they would be paramagnetic at all but the lowest temperatures.", "The ground state's Fermi level lies about 0.1 eV below a gap of about 2.2 eV, with 1 hole between them for every 18 atoms.", "The ground state leaves out spin–orbit coupling, which is strong on Rh, and can change or remove the moments, and with them the order and any gap."]}, "run_times": {"this_property": ["HSE06 single point with band energies, 2 runs (18 atoms, 60 k-points, spin-polarised): 2.1 min (bands at 5 k-points) and 2.4 min (bands at 6 k-points) on 16 vCPUs (Intel Xeon)."]}}